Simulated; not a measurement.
{"formula": "ZnSnF6", "space_group": "Fm-3m", "property": "relaxed structure and formation energy", "method": {"name": "r²SCAN", "program": "dft", "known_error": "On oxides and halides in our tests, it missed measured formation enthalpies by 0.07 eV per atom and volumes by 1% on average. Its competing phases and elements may have used one too. Put on one zero, their energies agreed within 0.13 meV per atom in nine of ten, but about one magnetic run in fifty ended in another state."}, "notes": ["A learned potential took the relaxation's first steps, and DFT finished it. No distortion of lower symmetry was looked for, except any that an order of spins or orbitals brings, so the crystal may be unstable against one.", "The values with spin–orbit coupling rest on a further run, with no atom moved. All the others leave it out.", "The hull is built from a list of measured and predicted phases of these elements, in the same method. Most of those were relaxed by a learned potential and then loosely by DFT, which in a few left the potential's cell as it was.", "The formation energy is relative to hcp Zn, grey Sn and F₂ molecules.", "The gap of a halide in r²SCAN is typically 25 to 35% too narrow, by our tests."], "values": {"formation_energy_eV_per_atom": -2.667, "energy_above_hull_meV_per_atom": 22, "cohesive_energy_eV_per_atom": 3.92, "band_gap_eV": 4.38, "gap_is_direct": true, "least_direct_gap_eV": 4.38, "density_g_per_cm3": 3.94, "volume_Å3_per_atom": 15.71, "magnetic_order": "none", "formation_energy_with_spin_orbit_eV_per_atom": -2.663, "band_gap_with_spin_orbit_eV": 4.37, "least_direct_gap_with_spin_orbit_eV": 4.37, "dimensions_of_bonding": 3, "is_polar": false, "nearest_neighbours_Å": {"Sn–F": 1.97, "Zn–F": 2.01}, "neighbours": {"Zn": "6 F at 2.01 Å [ZnF₆ octahedron]", "Sn": "6 F at 1.97 Å [SnF₆ octahedron]", "F": "1 Sn at 1.97 Å and 1 Zn at 2.01 Å (Sn–F–Zn 180°)"}, "shortest_distances_of_other_pairs_Å": {"Zn–Sn": 3.98}, "lowest_mixture_of_other_formulas": [{"formula": "SnF4", "space_group": "I4/mmm", "share_of_atoms": 0.625, "formation_energy_eV_per_atom": -2.623, "structure_is_from": "the Materials Project"}, {"formula": "ZnF2", "space_group": "P4_2/mnm", "share_of_atoms": 0.375, "formation_energy_eV_per_atom": -2.591, "structure_is_from": "the Materials Project"}], "energy_above_that_mixture_meV_per_atom": -56}, "measured": ["Measured on ZnSnF6 (R-3): volume 13.55 Å³/atom (diffraction)."], "structure": {"cell": {"a": 7.951}, "sites": [["Zn", "4a", 0, 0, 0], ["Sn", "4b", 0.5, 0.5, 0.5], ["F", "24e", 0.2526, 0, 0]], "relaxed_in": "r²SCAN", "before_relaxation": {"source": "a calculated one from the Open Quantum Materials Database", "space_group": "Fm-3m", "cell": {"a": 7.793}, "sites": [["Zn", "4a", 0, 0, 0], ["Sn", "4b", 0.5, 0.5, 0.5], ["F", "24e", 0.25, 0, 0]]}}, "notes_on_the_results": {"notes": ["Through its 6 F, Zn shares corners with 6 Sn. Through its 6 F, Sn shares corners with 6 Zn.", "The crystal lies 22 meV per atom above another structure of this formula, one from the Materials Project in space group R-3. That structure has a formation energy of −2.689 eV per atom and 13.3 Å³ per atom, and is listed with 8 atoms in its primitive cell. On its own mesh of k-points, that structure's gap is 4.6 eV in r²SCAN. The Materials Project or the COD lists a sample in that space group.", "No moments survive from a start with parallel spins.", "The band gap is direct, at Γ."]}, "run_times": {"relaxation_and_ground_state": ["The learned potential PET-MAD, first guess at the structure, which DFT may not use (8 atoms): 15 s on 4 vCPUs (AMD EPYC).", "r²SCAN single point, 3 runs (8 atoms): from 5 s (4×4×4 k-mesh) to 8 s (4×4×4 k-mesh, spin-polarised) on 4 vCPUs (AMD EPYC), summing to 20 s.", "r²SCAN relaxation (8 atoms, 4×4×4 k-mesh, 5 steps): 8 s on 4 vCPUs (AMD EPYC).", "r²SCAN single point with band energies, 2 runs (8 atoms, 4×4×4 k-mesh): 6 s (bands at 32 k-points) and 6 s (bands at 2 k-points) on 4 vCPUs (AMD EPYC).", "r²SCAN+SOC single point with band energies (8 atoms, 4×4×4 k-mesh, bands at 6 k-points): 7 s on 4 vCPUs (AMD EPYC).", "Together these used 4.1 vCPU-minutes."]}}